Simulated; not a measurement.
{"formula": "LiSbS2", "space_group": "C2/c", "property": "band gap under pressure", "method": {"name": "r²SCAN, from cells of slightly less and more volume with the shape and atoms relaxed, at 0 K", "program": "dft", "known_error": "In our tests of r²SCAN on nine mostly stiff crystals without moments, the gap's dE/d ln V was on average 1.0 eV from the measured one and its dE/dP 7 meV per GPa, though a soft crystal's error per GPa can be many times that."}, "notes": ["The slopes leave out spin–orbit coupling, which can change them.", "The remaining notes are on the crystal's structure and ground state.", "A real form can lie above another if it is made at high pressure or temperature. DFT can also misrank two forms, as r²SCAN puts rutile above anatase, and hcp Co above bcc."], "caution": "The crystal's structure or ground state is in some doubt; see the notes after the results.", "structure": {"cell": {"a": 7.962, "b": 7.979, "c": 6.721, "beta": 126.03}, "sites": [["Li", "4e", 0, 0.1262, 0.25], ["Sb", "4e", 0, 0.6441, 0.25], ["S", "8f", 0.2288, 0.1531, 0.7422]], "relaxed_in": "r²SCAN", "starting_structure": "a calculated one from the Materials Project"}, "values": {"gap_slope_with_pressure_meV_per_GPa": -261, "gap_slope_with_log_volume_eV": 7.31, "least_direct_gap_slope_with_log_volume_eV": 5.82, "hydrostatic_bulk_modulus_GPa": 28.0}, "ground_state": {"method": "r²SCAN", "program": "dft", "energy_above_hull_meV_per_atom": 15, "band_gap_eV": 0.58, "band_gap_with_spin_orbit_eV": 0.59, "magnetic_order": "none"}, "notes_on_the_results": {"notes": ["With 2% less and more volume (steps of 0.02 in ln V), and the shape and atoms relaxed, the pressure changes by +0.60 and −0.52 GPa, which is a bulk modulus of 28.0 GPa. Each 1% of volume changes a by 0.28%, b by 0.55% and c by 0.26%, and the angles too.", "The r²SCAN gap changes by −151 meV when squeezed and by +142 meV when stretched, so dE/d ln V is 7.31 eV and dE/dP is −261.0 meV per GPa.", "The least direct gap changes by −120 meV when squeezed and by +113 meV when stretched, so its dE/d ln V is 5.82 eV and its dE/dP is −208.0 meV per GPa.", "The remaining notes are on the crystal's structure and ground state.", "The crystal lies 15 meV per atom above another structure of this formula, one from our own calculations in space group Pnma.", "Without spin–orbit coupling, a narrow gap in r²SCAN of a compound of Sb, Te, Hg or Tl can be too wide as well as too narrow."]}, "run_times": {"this_property": ["r²SCAN relaxation in a fixed cell, 7 runs (8 atoms, 245 k-points): from 7 s (1 step) to 34 s (7 steps) on 16 vCPUs (AMD EPYC), summing to 1.8 min.", "r²SCAN single point with band energies, 3 runs (8 atoms): from 9 s (128 k-points, bands at 70 k-points) to 12 s (60 k-points, bands at 76 k-points) on 4 vCPUs (AMD EPYC), summing to 31 s.", "Together these used 31 vCPU-minutes."]}}